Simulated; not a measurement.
{"formula": "Cs2HgGeCl6", "space_group": "Fm-3m", "property": "electric field gradients and quadrupole couplings", "method": {"name": "r²SCAN+rVV10", "program": "dft", "known_error": "In our tests on 74 crystals, 83 quadrupole couplings of various elements lay typically 10% from the measured ones, and within 25% four times in five, though small ones can be far off."}, "notes": ["The gradients are for atoms at rest. Vzz is the tensor's principal value of largest size. A coupling is the size of eQVzz/h, for the isotope's tabulated quadrupole moment Q (Stone, IAEA, INDC(NDS)-0833, 2021).", "Spin–orbit coupling is left out, which can move the gradients at and beside Hg. In our tests it moved some heavy elements' by next to nothing, and Bi's in Bi₂Se₃ by over half."], "caution": "The crystal's structure or ground state is in some doubt; see the notes after the results.", "values": {"sites": {"Cs": {"Vzz_1e21_V_per_m2": 0.0}, "Hg": {"Vzz_1e21_V_per_m2": 0.0}, "Ge": {"Vzz_1e21_V_per_m2": 0.0}, "Cl": {"Vzz_1e21_V_per_m2": 15.1, "asymmetry": 0.0, "Vzz_axis": "along ⟨100⟩ (along its bonds to Ge and Hg)", "isotope": "35Cl", "quadrupole_coupling_size_MHz": 29.8, "highest_NQR_line_MHz": 14.9}}}, "structure": {"cell": {"a": 10.511}, "sites": [["Cs", "8c", 0.25, 0.25, 0.25], ["Hg", "4a", 0, 0, 0], ["Ge", "4b", 0.5, 0.5, 0.5], ["Cl", "24e", 0.2531, 0, 0]], "relaxed_in": "r²SCAN+rVV10", "starting_structure": "a calculated one from the Alexandria database"}, "ground_state": {"method": "r²SCAN+rVV10", "program": "dft", "energy_above_hull_meV_per_atom": 29, "magnetic_order": "none"}, "notes_on_the_results": {"notes": ["Among the atoms of Cl, Vzz lies along 3 different directions.", "By Löwdin's projections, Cl's p orbital along the axis of Vzz holds 1.68 electrons, and the two across it 1.89 each on average. These counts move charge from anions to cations, so they compare only between sites with like neighbours, and to about 0.03 electron. In our tests such counts followed large changes of a gradient, but not always those of about 10%.", "The remaining notes are on the crystal's structure and ground state.", "At its size, the gap in r²SCAN+rVV10 is typically 20 to 40% too narrow, by our tests, and can be under half the real one."]}, "run_times": {"this_property": ["r²SCAN+rVV10 single point with electric field gradients (10 atoms, 5×5×5 k-mesh): 13 s on 4 vCPUs (Intel Xeon).", "r²SCAN+rVV10 single point (10 atoms, 5×5×5 k-mesh): 14 s on 4 vCPUs (Intel Xeon).", "Together these used 1.8 vCPU-minutes."]}}